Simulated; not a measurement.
{"formula": "CuAu5Al", "space_group": "Cmcm", "property": "Mössbauer parameters", "of": {"nucleus": "197Au"}, "method": {"name": "r²SCAN", "program": "dft", "known_error": "Those of linear gold(I) were 11 to 38% too small, and those of square-planar gold(III) up to 1.9 mm/s off, most of all where the measured one is near zero."}, "notes": ["Spin–orbit coupling is left out, which can move the gradients at and beside Au. In our tests it moved some heavy elements' by next to nothing, and Bi's in Bi₂Se₃ by over half.", "Where the asymmetry is near 1, the signs and Vzz's axis say little."], "structure": {"cell": {"a": 7.231, "b": 6.208, "c": 10.543}, "sites": [["Cu", "4c", 0, 0.3606, 0.25], ["Au", "4c", 0, 0.9475, 0.25], ["Au", "16h", 0.1984, 0.3634, 0.6106], ["Al", "4a", 0, 0, 0]], "relaxed_in": "r²SCAN", "starting_structure": "a calculated one from the Alexandria database"}, "values": {"sites": {"Au1": {"isomer_shift_mm_per_s": null, "quadrupole_splitting_mm_per_s": -1.03, "Vzz_1e21_V_per_m2": -9.69, "asymmetry": 0.15, "Vzz_axis": "along b (towards a neighbouring Cu)"}, "Au2": {"isomer_shift_mm_per_s": null, "quadrupole_splitting_mm_per_s": 1.03, "Vzz_1e21_V_per_m2": 8.56, "asymmetry": 0.92, "Vzz_axis": "at 88° to its shortest bond (to Al)"}}}, "ground_state": {"method": "r²SCAN", "program": "dft", "energy_above_hull_meV_per_atom": 57, "magnetic_order": "none"}, "notes_on_the_results": {"notes": ["The parameters are for atoms at rest. Velocities are for the γ ray of 77.3 keV. The splitting has the sign of eQVzz, for the ground level's tabulated quadrupole moment Q of +547 mb (Stone, IAEA, INDC(NDS)-0833, 2021). A site's number counts its element's sites in the structure's order.", "At Au1 the isomer shift comes out as +1.29 mm/s.", "At Au2 the isomer shift comes out as +0.95 mm/s.", "By Löwdin's projections in the DFT code, Au1's d orbitals hold 9.70 electrons, and dxy + dx²−y² − (dxz + dyz)/2 − dz² is 0.00, with z along the axis of Vzz; Au2's d orbitals hold 9.73 electrons, and dxy + dx²−y² − (dxz + dyz)/2 − dz² is −0.05, with z along the axis of Vzz. These counts move charge from anions to cations, so they compare only between sites with like neighbours, and to about 0.03 electron. A positive imbalance makes Vzz more positive, but uneven p orbitals, which aren't counted, often outweigh it.", "The isomer shift is against a source in Pt, from the density at the nucleus by a straight line that is fitted to the measured shifts of 12 sites. It misses those by nearly a fifth of their range, so the shift isn't given as a value."]}, "run_times": {"this_property": ["r²SCAN single point with electric field gradients (14 atoms, 800 k-points): 3.2 min on 4 vCPUs (Intel Xeon).", "r²SCAN single point with electric field gradients on a coarser k-mesh as a check (14 atoms, 384 k-points): 79 s on 4 vCPUs (Intel Xeon).", "r²SCAN single point (14 atoms, 384 k-points): 26 s on 16 vCPUs (Intel Xeon).", "Together these used 25 vCPU-minutes."]}}